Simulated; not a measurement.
{"formula": "Rb2PuSnTe4", "space_group": "P2/m", "property": "orbital make-up of the electronic states", "method": {"name": "r²SCAN+rVV10, with Löwdin's projections of the states", "program": "our DFT code", "known_error": "In our tests on 61 crystals, our DFT code and VASP agreed within 0.05 eV on a centre and 1 point on a share nine times in ten, but another choice of orbitals often changes a share by 10 to 60% of itself, and typically moves a centre by 0.1 eV, or by 0.3 for an early metal's d and 0.7 for a metal's p."}, "notes": ["Our DFT code projects the states on free atoms' orbitals, made orthogonal by Löwdin's method, and our own script averages over energy, so counts and shares are approximate.", "A shell's centre is the mean energy of the middle 80% of its filled states, over all its element's atoms, and its marks are the means around their 10% and 90% points. Its count includes its share of the bonds, so a formally empty shell has one too.", "In reality the 5f states of Pu are much changed by spin–orbit coupling and by correlation, which are left out, so their figures are only a rough guide.", "Densities of states are of both spins, and are converged to about 5%, except beside narrow peaks and in dips. Those at the Fermi level are averaged over about 0.1 eV, so beside a steep edge they take in its tail.", "The empty d shell of Rb isn't projected on, though those of Ca, Sr and Ba are. So the other atoms' figures take in part of that weight, and can read up to about a fifth higher than they would beside one of those three.", "The rest of the states lies in shells that aren't named, such as most elements' outer s, or in no orbital, as between the atoms. Most metals' empty p shells aren't projected on, so their neighbours' counts and shares take in part of that weight.", "The d shell of Pu is wide enough to take in part of the neighbours' states, so its weight in the filled states and at the Fermi level can be too high.", "These states are calculated without spin–orbit coupling, which would split Rb 4p, Sn 5p and Te 5p.", "The remaining notes are on the crystal's structure and ground state.", "A partly filled 5f shell has several states in r²SCAN, and a calculation can end in one that is up to 0.1 eV per atom above the lowest, with another gap and another ranking of the magnetic orders. In our tests, r²SCAN's volumes for metals with moments on plutonium ran from 6% too small to 10% too large.", "The ground state's moments on plutonium are the spins alone, without the orbital moments that spin–orbit coupling brings. The real moments on plutonium, and their order, may be quite different, and in many such metals they vanish.", "DFT can miss strong correlation in the 5f bands of plutonium, so the real states at the Fermi level may be quite different.", "r²SCAN+rVV10 can give a metal moments that are too large, or that the real one lacks, and can choose the wrong order."], "caution": "The crystal's structure or ground state is in some doubt; see the notes after the results.", "values": {"filled_shells": {"Rb 4p": {"electrons_per_atom": 6.0, "centre_eV": -11.55, "lower_mark_eV": -11.7, "upper_mark_eV": -11.1}, "Pu 6d": {"electrons_per_atom": 2.2, "centre_eV": null, "lower_mark_eV": null, "upper_mark_eV": -1.0}, "Pu 5f": {"electrons_per_atom": 5.3, "centre_eV": -1.09, "lower_mark_eV": -1.9, "upper_mark_eV": -0.2}, "Sn 5s": {"electrons_per_atom": 1.8, "centre_eV": -5.99, "lower_mark_eV": -9.5, "upper_mark_eV": -0.4}, "Sn 5p": {"electrons_per_atom": 1.9, "centre_eV": null, "lower_mark_eV": null, "upper_mark_eV": -1.9}, "Te 5s": {"electrons_per_atom": 1.7, "centre_eV": -10.47, "lower_mark_eV": -11.4, "upper_mark_eV": -8.9}, "Te 5p": {"electrons_per_atom": 4.6, "centre_eV": -1.92, "lower_mark_eV": -3.5, "upper_mark_eV": -0.9}}, "states_at_the_fermi_level_per_eV_per_atom": 0.59, "mean_states_per_eV_per_atom_in_ranges_from_the_fermi_level": {"−1.5 to 0 eV": 0.97, "−0.3 to 0 eV": 0.62, "0 to 0.3 eV": 0.38, "0 to 1.5 eV": 0.25}, "shares_at_the_fermi_level_percent": {"Te 5p": 40, "Pu 5f": 36, "Sn 5s": 15, "Pu 6d": 6, "Sn 5p": 1, "the rest": 3}, "states_at_the_fermi_level_per_eV_per_atom_of_its_element": {"Pu 6d": 0.28, "Pu 5f": 1.72, "Sn 5s": 0.69, "Sn 5p": 0.025, "Te 5s": 0.004, "Te 5p": 0.47}}, "structure": {"cell": {"a": 7.992, "b": 4.508, "c": 8.762, "beta": 106.85}, "sites": [["Rb", "1a", 0, 0, 0], ["Rb", "1e", 0.5, 0.5, 0], ["Pu", "1f", 0, 0.5, 0.5], ["Sn", "1g", 0.5, 0, 0.5], ["Te", "2m", 0.2345, 0, 0.7007], ["Te", "2n", 0.266, 0.5, 0.3012]], "relaxed_in": "r²SCAN+rVV10", "starting_structure": "a calculated one from the Alexandria database"}, "ground_state": {"method": "r²SCAN+rVV10", "program": "our DFT code", "energy_above_hull_meV_per_atom": 46, "magnetic_order": "ferromagnetic", "kind_of_order_is_decided_in_this_method": false}, "notes_on_the_results": {"notes": ["Part of Pu 6d lies far down, among the s bands, which pull its lower mark down to −10.5 eV, and can pull its centre too, which comes out at −3.56 eV, so neither is given as a value.", "Part of Sn 5p lies far down, among the s bands, which pull its lower mark down to −10.5 eV, and can pull its centre too, which comes out at −3.69 eV, so neither is given as a value.", "Energies are from the Fermi level, and states are counted down to −12 eV, or −17 for Rb 4p, Pu 6d, Sn 5s, Sn 5p, Te 5s and Te 5p. A shell may have gaps between its marks, so its centre is a mean and needn't be a level. Weight in a distant band can pull a mark far out, and the centre too.", "Within 1.5 eV of the Fermi level the density of states, per eV and atom and averaged over about 0.1 eV, is highest (1.57) at −1.10 eV. It stays above half of that from −2.23 to −0.68 eV, which reaches beyond those 1.5 eV. Unaveraged, it is under 0.002, as in a gap or a very light band, from about +0.93 to +1.58 eV.", "The remaining notes are on the crystal's structure and ground state.", "The magnetic order is undecided, since the lowest states are too close to rank with confidence.", "A distortion to a lower symmetry strains the crystal by up to 0.5% and shifts atoms by up to 0.09 Å, which is averaged out in the structure that is given."]}, "run_times": {"this_property": ["Our DFT code, r²SCAN+rVV10 single point with density of states, with its SCF unconverged (32 atoms, 48 k-points, 336-point k-mesh for the density of states, spin-polarised): 35 min on 16 vCPUs (Intel Xeon).", "Our DFT code, r²SCAN+rVV10 single point with density of states (32 atoms, 48 k-points, 336-point k-mesh for the density of states, spin-polarised): 69 min on 32 vCPUs (Intel Xeon).", "Together these used 46 vCPU-hours."]}}